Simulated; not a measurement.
{"material": "amorphous SiO₂/largely crystalline HfO₂ with an oxide layer of 75% Mg and 25% B", "family": "dipole layers between amorphous silica and largely crystalline hafnia", "design": {"dopant": "Mg", "codopant": "B", "share": 25}, "added_cations_1e14_per_cm2": {"B": 1.81, "Mg": 5.44}, "method": "Learned potentials made this structure. NEP89 quenched the two films, and PET-MAD relaxed them, and then, with every mass set to 25 u, melted the middle of the stack at 5000 K, held it at 3200 K for 4.5 ps, cooled it to 1400 K in 9 ps and then to 100 K, and relaxed it. r²SCAN at 500 eV (PAW, Γ point, dipole correction) then relaxed it for up to 12 steps, towards 0.12 eV/Å. Atoms tagged 0 stayed where the potentials put them, and those tagged 2 moved as one body. The undoped stacks' and crystalline oxides' values were calculated beforehand in the DFT code, with the same PAW files. A threshold shift is the vacuum step of a blank, which is the same stack with a layer of HfO₂, less this stack's.", "check_against_measurements": "This method missed its check: for six elements, differences between mean shifts were 0.32 V off, where 0.25 was allowed and predicting no change gives 0.44. That supports a large change's direction, and not its size. The other quantities are unchecked.", "limits": "There is no silicon channel, gate metal or fixed charge, and the layer was put at the interface by hand. The potentials have no explicit long-range electrostatics. PET-MAD's energies favour large dipoles more than r²SCAN's do, so it probably exaggerates differences between layers. The slab's free faces can set its gap. The melt's height is fixed by an assumed volume for each oxide, which the added thickness mostly repeats.", "note": "This is one small glass. Its step scatters from glass to glass by 0.6 to 1.2 V, depending on the layer, so only the mean of many is a prediction. A state's shares are as the DFT code divides it among the atoms, and another division would give other shares.", "zero_of_the_shifts": "The blank only adds HfO₂ to HfO₂, which should shift nothing, yet its vacuum step lies 0.26 ± 0.05 V from that of the stack with no layer, for an unknown cause. So the zero of these shifts is unsure by about that much, and those from the blank were mostly more negative than the measured ones. This layer's mean shift is negative from the blank and positive from the stack with no layer, so the calculation doesn't show which way it moves a threshold.", "threshold_shift_of_all_cells_V": {"mean": -0.248, "standard_error": 0.075, "cells": 127, "mean_from_the_stack_with_no_layer": 0.017}, "r2SCAN": {"vacuum_step_hafnia_less_silica_eV": 0.178, "slab_gap_eV": 3.918, "highest_filled_state_shares": {"Si": 0.0, "O": 0.95, "Hf": 0.05, "Mg": 0.0, "B": 0.0}, "lowest_empty_state_shares": {"Si": 0.29, "O": 0.67, "Hf": 0.01, "Mg": 0.03, "B": 0.0}, "threshold_shift_V": -1.426, "largest_force_left_eV_per_angstrom": 0.104, "dopants": {"B": {"effective_coordination_number": 2.97, "oxygen_bond_angstrom": 1.384, "share_of_its_oxygens_on_Si": 0.17, "share_of_its_oxygens_on_Hf": 0.67}, "Mg": {"effective_coordination_number": 4.68, "oxygen_bond_angstrom": 2.035, "share_of_its_oxygens_on_Si": 0.35, "share_of_its_oxygens_on_Hf": 0.77}}, "Si_O_Si_bridges": 41, "oxygens_on_one_Si": 13, "O_O_bonds": 0}, "structure_from_the_learned_potentials": {"cell_angstrom": [10.5, 10.5, 28.0], "elements": "Si O O O O O O Si O Si O O Si O Si Si O O O O O O O Si O Si Si Si O Si O O Si O Si O O O Si Si O O O O O O Si Si O O O O O O Si Si O O O O O Si Si O O O O Si O Si O Si Hf O O Hf O O Hf Hf Hf O O Hf O O Hf O O O O O O Hf Hf O O Hf O O O O O O O O Hf O O Hf O O Hf Hf O O Hf O O O O O O Hf O Hf O O O Hf O O O Hf Hf Hf Hf O O O O O Hf Hf O Mg O O Mg Mg O B O O O Mg Mg Mg O O B", "tags": "11101010101011101001100101010110001111101001011000011100110100110100000121111222111222112121221211121112111222122122121122212111121221212121222211111111111111111", "positions_angstrom": [[8.066, 5.121, 14.473], [0.293, 0.002, 10.782], [1.468, 2.406, 17.025], [4.388, 4.452, 6.088], [3.496, 6.982, 12.821], [7.135, 4.186, 6.021], [2.111, 1.877, 12.144], [8.097, 5.47, 6.397], [7.801, 0.588, 15.181], [2.338, 1.19, 5.833], [6.411, 1.346, 9.804], [5.652, 2.505, 7.466], [5.577, 7.426, 9.693], [7.208, 6.771, 9.673], [8.883, 4.711, 11.42], [0.326, 8.301, 8.458], [8.166, 8.352, 11.569], [5.387, 7.601, 8.066], [7.51, 8.94, 6.999], [6.846, 0.03, 12.137], [4.737, 4.745, 12.793], [2.685, 3.723, 7.801], [7.8, 0.941, 7.59], [2.392, 7.985, 13.37], [9.202, 10.196, 5.444], [6.317, 1.393, 11.419], [0.176, 9.542, 5.775], [3.862, 5.736, 11.827], [9.549, 5.746, 5.696], [3.293, 1.28, 11.148], [9.382, 8.224, 9.195], [5.148, 8.707, 5.804], [6.307, 1.23, 8.238], [0.181, 9.492, 7.39], [1.486, 9.487, 10.877], [4.242, 3.98, 15.452], [3.08, 9.236, 14.151], [4.757, 6.335, 10.523], [7.336, 5.176, 9.074], [5.132, 10.328, 6.06], [8.287, 5.007, 12.863], [1.743, 5.409, 5.86], [5.978, 4.854, 8.302], [2.593, 5.072, 11.196], [0.517, 6.892, 7.668], [3.399, 1.911, 9.639], [5.307, 4.271, 14.253], [0.481, 6.482, 6.094], [0.49, 7.967, 5.308], [2.345, 2.781, 5.375], [3.814, 0.568, 5.515], [5.789, 8.722, 10.612], [1.492, 8.489, 9.547], [9.478, 6.147, 10.802], [2.765, 4.144, 6.23], [6.256, 7.944, 6.736], [7.694, 4.321, 10.346], [6.046, 2.806, 14.167], [8.501, 5.274, 7.972], [4.744, 1.548, 11.812], [6.557, 0.323, 5.398], [7.849, 10.387, 6.328], [6.683, 8.923, 12.016], [2.97, 10.197, 10.972], [1.267, 0.123, 5.203], [0.978, 2.708, 9.423], [5.297, 0.058, 7.686], [2.272, 2.344, 8.546], [1.971, 1.234, 7.416], [5.749, 4.013, 6.912], [7.004, 6.656, 6.117], [8.665, 7.465, 10.376], [9.994, 2.22, 22.362], [4.221, 10.097, 18.067], [7.254, 3.859, 19.104], [3.118, 3.962, 17.379], [6.946, 0.534, 18.999], [3.596, 3.969, 22.788], [2.153, 7.468, 21.266], [4.744, 5.717, 22.354], [1.228, 1.864, 13.98], [8.854, 8.648, 15.497], [7.399, 7.548, 19.116], [9.992, 5.72, 22.37], [5.994, 5.718, 20.77], [6.036, 0.467, 22.736], [8.108, 0.485, 17.234], [5.005, 10.445, 15.036], [8.844, 7.471, 22.797], [4.121, 2.078, 17.459], [8.847, 0.476, 22.796], [1.881, 7.523, 19.208], [8.845, 3.968, 22.792], [4.742, 9.215, 22.36], [2.678, 0.594, 17.39], [0.743, 9.213, 20.785], [0.474, 0.088, 14.588], [8.047, 2.07, 13.883], [2.188, 4.143, 19.093], [0.787, 3.971, 22.735], [4.856, 4.284, 18.365], [2.93, 0.951, 15.109], [1.535, 9.46, 16.863], [3.271, 9.216, 20.972], [10.311, 4.166, 17.166], [6.878, 9.174, 16.996], [0.293, 8.893, 15.388], [8.523, 2.221, 20.973], [0.787, 0.47, 22.735], [7.409, 7.47, 21.263], [8.45, 3.647, 15.097], [3.595, 7.468, 22.787], [9.994, 9.219, 22.372], [6.164, 5.792, 18.677], [8.522, 9.222, 20.986], [3.268, 5.718, 20.971], [0.6, 5.38, 15.554], [0.75, 2.219, 20.779], [6.817, 2.213, 17.008], [4.911, 7.25, 18.312], [0.742, 5.722, 20.783], [3.274, 2.217, 20.978], [6.036, 3.974, 22.735], [5.813, 2.423, 18.701], [3.596, 0.466, 22.791], [5.696, 9.014, 18.66], [7.406, 2.398, 11.995], [9.335, 9.536, 18.048], [1.094, 3.788, 14.578], [7.41, 0.471, 21.268], [10.408, 7.214, 17.418], [8.521, 5.721, 20.982], [6.035, 7.464, 22.731], [8.458, 7.602, 17.208], [7.407, 3.971, 21.263], [0.716, 9.01, 18.707], [4.742, 2.218, 22.367], [1.748, 0.272, 19.09], [5.996, 2.224, 20.784], [7.57, 5.76, 17.231], [0.786, 7.47, 22.744], [5.996, 9.214, 20.778], [2.158, 3.968, 21.262], [2.159, 0.467, 21.264], [9.585, 1.945, 17.341], [1.134, 4.439, 10.305], [6.477, 5.365, 14.683], [9.918, 1.921, 13.148], [0.078, 1.86, 11.098], [8.254, 3.786, 17.206], [2.096, 5.578, 16.788], [0.155, 2.802, 17.221], [1.417, 8.503, 12.187], [1.313, 7.314, 14.474], [6.277, 8.318, 13.393], [5.108, 1.908, 15.638], [1.127, 5.799, 18.686], [6.705, 9.376, 14.95], [9.188, 6.081, 15.125], [10.129, 3.772, 11.3], [3.712, 10.329, 14.711]]}, "structure_after_r2SCAN": {"cell_angstrom": [10.5, 10.5, 28.0], "elements": "Si O O O O O O Si O Si O O Si O Si Si O O O O O O O Si O Si Si Si O Si O O Si O Si O O O Si Si O O O O O O Si Si O O O O O O Si Si O O O O O Si Si O O O O Si O Si O Si Hf O O Hf O O Hf Hf Hf O O Hf O O Hf O O O O O O Hf Hf O O Hf O O O O O O O O Hf O O Hf O O Hf Hf O O Hf O O O O O O Hf O Hf O O O Hf O O O Hf Hf Hf Hf O O O O O Hf Hf O Mg O O Mg Mg O B O O O Mg Mg Mg O O B", "tags": "11101010101011101001100101010110001111101001011000011100110100110100000121111222111222112121221211121112111222122122121122212111121221212121222211111111111111111", "positions_angstrom": [[8.05, 5.085, 14.458], [0.302, 0.022, 10.719], [1.512, 2.39, 16.757], [4.388, 4.452, 6.088], [3.397, 6.925, 12.815], [7.135, 4.186, 6.021], [2.133, 1.929, 12.132], [8.097, 5.47, 6.397], [7.89, 0.58, 15.025], [2.338, 1.19, 5.833], [6.405, 1.305, 9.797], [5.652, 2.505, 7.466], [5.567, 7.453, 9.683], [7.198, 6.793, 9.66], [8.873, 4.706, 11.4], [0.326, 8.301, 8.458], [8.152, 8.432, 11.516], [5.387, 7.601, 8.066], [7.51, 8.94, 6.999], [6.783, 0.03, 12.163], [4.755, 4.738, 12.652], [2.685, 3.723, 7.801], [7.8, 0.941, 7.59], [2.362, 8.024, 13.337], [9.202, 10.196, 5.444], [6.328, 1.396, 11.409], [0.176, 9.542, 5.775], [3.826, 5.745, 11.771], [9.549, 5.746, 5.696], [3.3, 1.32, 11.146], [9.382, 8.212, 9.18], [5.148, 8.707, 5.804], [6.307, 1.23, 8.238], [0.181, 9.492, 7.39], [1.501, 9.519, 10.838], [4.232, 3.931, 15.254], [3.14, 9.286, 13.978], [4.735, 6.384, 10.505], [7.329, 5.198, 9.071], [5.132, 10.328, 6.06], [8.294, 4.92, 12.856], [1.743, 5.409, 5.86], [5.978, 4.854, 8.302], [2.59, 5.078, 11.082], [0.517, 6.892, 7.668], [3.408, 1.939, 9.63], [5.325, 4.256, 14.103], [0.481, 6.482, 6.094], [0.49, 7.967, 5.308], [2.345, 2.781, 5.375], [3.814, 0.568, 5.515], [5.779, 8.772, 10.552], [1.513, 8.502, 9.517], [9.435, 6.171, 10.831], [2.765, 4.144, 6.23], [6.256, 7.944, 6.736], [7.665, 4.347, 10.344], [6.11, 2.815, 14.014], [8.501, 5.274, 7.972], [4.76, 1.594, 11.791], [6.557, 0.323, 5.398], [7.849, 10.387, 6.328], [6.648, 8.932, 11.969], [2.978, 10.236, 10.944], [1.267, 0.123, 5.203], [0.966, 2.69, 9.395], [5.297, 0.058, 7.686], [2.272, 2.344, 8.546], [1.971, 1.234, 7.416], [5.749, 4.013, 6.912], [7.004, 6.656, 6.117], [8.652, 7.489, 10.374], [10.097, 2.154, 22.163], [4.402, 10.192, 17.999], [7.311, 3.798, 18.925], [3.174, 3.937, 17.188], [7.139, 0.477, 18.83], [3.699, 3.902, 22.59], [2.256, 7.401, 21.068], [4.847, 5.651, 22.156], [1.297, 2.019, 14.029], [8.832, 8.543, 15.154], [7.535, 7.489, 18.886], [10.095, 5.653, 22.172], [6.097, 5.652, 20.571], [6.139, 0.401, 22.538], [8.215, 0.51, 17.052], [5.088, 10.415, 14.922], [8.947, 7.404, 22.599], [4.17, 2.069, 17.271], [8.95, 0.41, 22.598], [1.964, 7.419, 19.001], [8.948, 3.902, 22.594], [4.845, 9.148, 22.162], [2.793, 0.534, 17.216], [0.846, 9.146, 20.587], [0.473, 0.349, 14.838], [8.129, 2.095, 13.791], [2.266, 4.05, 18.91], [0.89, 3.904, 22.536], [4.925, 4.243, 18.163], [3.056, 1.0, 14.911], [1.826, 9.308, 16.724], [3.374, 9.15, 20.774], [10.418, 4.21, 17.098], [7.037, 9.151, 16.831], [0.214, 9.079, 15.432], [8.626, 2.154, 20.774], [0.89, 0.403, 22.536], [7.512, 7.403, 21.065], [8.462, 3.624, 15.07], [3.698, 7.401, 22.589], [10.097, 9.152, 22.174], [6.207, 5.757, 18.493], [8.625, 9.155, 20.787], [3.371, 5.652, 20.773], [0.664, 5.566, 15.486], [0.853, 2.152, 20.581], [6.851, 2.151, 16.838], [5.017, 7.26, 18.122], [0.845, 5.656, 20.585], [3.377, 2.15, 20.78], [6.139, 3.908, 22.537], [5.857, 2.364, 18.519], [3.699, 0.399, 22.593], [5.84, 8.995, 18.481], [7.504, 2.354, 11.888], [9.694, 9.572, 17.402], [1.094, 3.964, 14.472], [7.513, 0.404, 21.07], [10.443, 7.144, 17.183], [8.624, 5.654, 20.784], [6.138, 7.398, 22.532], [8.485, 7.467, 16.868], [7.51, 3.904, 21.065], [0.885, 8.935, 18.507], [4.845, 2.151, 22.169], [1.849, 0.224, 18.896], [6.099, 2.158, 20.586], [7.571, 5.659, 17.029], [0.889, 7.404, 22.546], [6.1, 9.147, 20.58], [2.261, 3.901, 21.064], [2.262, 0.4, 21.066], [9.633, 2.015, 17.244], [1.117, 4.427, 10.243], [6.459, 5.358, 14.582], [10.015, 1.958, 13.113], [0.104, 1.867, 11.118], [8.351, 3.746, 17.138], [2.204, 5.601, 16.663], [0.23, 2.842, 17.081], [1.403, 8.534, 12.138], [1.279, 7.452, 14.47], [6.235, 8.246, 13.3], [5.156, 1.89, 15.469], [1.171, 5.678, 18.539], [6.806, 9.352, 14.795], [9.15, 6.079, 15.085], [10.119, 3.785, 11.23], [3.799, 10.348, 14.548]]}, "run_times": ["melt and quench of 2 cells with the learned potential PET-MAD, 64 runs (161 atoms): 2,740 to 5,607 s each on 4 vCPUs (AMD EPYC, Intel Xeon).", "r²SCAN relaxation, 128 runs (161 atoms): 110 to 922 s each on 16 vCPUs (AMD EPYC, Intel Xeon).", "HSE06 single point, 4 runs (161 atoms): 529 to 701 s each on 16 vCPUs (AMD EPYC, Intel Xeon)."]}